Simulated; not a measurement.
{"formula": "KNdPdO3", "space_group": "C2/m", "property": "band gap's change with temperature", "method": {"name": "the non-adiabatic theory of Allen, Heine and Cardona, with r²SCAN's electrons and harmonic phonons from displaced atoms in a supercell", "program": "VASP 6.6.1, with our DFT code for the Born charges, the electronic permittivity and the expansion's effect on the gap; UPET 0.3.1 for the learned potentials; phonopy 4.13.0 to test the phonons; and our own scripts for the force constants, the longest polar waves, Fröhlich's estimate and the expansion", "known_error": "In our tests on tetrahedral group IV, III–V and II–VI semiconductors, 12 slopes near 300 K were typically 12% off measurement, mostly too gentle, and 15 zero-point shifts 40% off (most against the values in Miglio et al., arXiv:2011.12765), mostly too large in size, but other crystals may err far more: in LiH the method missed nearly all of the gap's measured fall from 0 to 300 K."}, "notes": ["Each shift, and each change of the cell, is from the static crystal, whose atoms are at rest. A band edge's shift is positive upward in energy. The edges' wave vectors are the ground state's, and a real or warm crystal may order its valleys otherwise. Excitons, spin–orbit coupling and the phonons' anharmonicity are left out.", "The thermal expansion is by the quasi-harmonic approximation to first order, in the learned potential PET-OMat, on a structure that the potential relaxed and DFT didn't. Its strains are put on the cell that is given, and DFT gives their effect on the gap.", "Such potentials' expansions are typically 10 to 20% off measurement, and sometimes far more, and they often err on which axis expands more.", "Of the learned potentials that we use for expansion, no other suits all its elements, to check it by.", "The phonons were calculated in one supercell, of 96 atoms and with one wave vector for its electrons, and interpolated to a mesh of 20×20×10, with a correction for longer polar waves.", "A broadening of the levels by 20 meV leaves the polar phonons' part of the slope unsure by about 20%, and usually too steep.", "Those runs hold the 4f electrons of Nd in the core.", "Fröhlich's binding, αħω, is what the field of the polar phonons alone would give a carrier at its band edge, and is only for comparison. Its mass is the square of the mean of √m over directions and over the edge's bands, a polar phonon's energy from the edge.", "A band edge's k is in the reciprocal vectors of the cell that is given.", "The remaining notes are on the crystal's structure and ground state.", "Nd is calculated as trivalent, with its 4f electrons held in the core, so their moment and levels are left out. Its PAW file is pslibrary's, regenerated with an added f projector that was set by agreement with VASP."], "caution": "The crystal's structure or ground state is in some doubt; see the notes after the results.", "structure": {"cell": {"a": 13.262, "b": 3.95, "c": 7.407, "beta": 105.07}, "sites": [["K", "4i", 0.1428, 0, 0.0648], ["Nd", "4i", 0.1495, 0, 0.5794], ["Pd", "4i", 0.4937, 0, 0.7268], ["O", "4i", 0.0063, 0, 0.3051], ["O", "4i", 0.3322, 0, 0.6346], ["O", "4i", 0.348, 0, 0.2188]], "relaxed_in": "r²SCAN", "starting_structure": "a measured one from the Crystallography Open Database"}, "values": {"slope_at_300_K_meV_per_K": null, "zero_point_shift_meV": null, "shift_at_300_K_meV": null, "change_from_0_to_300_K_meV": null, "band_gap_at_300_K_in_r²SCAN_eV": null, "by_vibrations_at_a_fixed_lattice": {"slope_at_300_K_meV_per_K": -0.31, "zero_point_shift_meV": -302, "shift_at_300_K_meV": -351}, "valence_edge_at_a_fixed_lattice": {"at": "the zone-boundary point k = (0.5, 0.5, 0)", "slope_at_300_K_meV_per_K": 0.16, "zero_point_shift_meV": 178, "shift_at_300_K_meV": 203}, "conduction_edge_at_a_fixed_lattice": {"at": "the zone-boundary point k = (1, 0, 0)", "slope_at_300_K_meV_per_K": -0.15, "zero_point_shift_meV": -125, "shift_at_300_K_meV": -148}, "frohlich_coupling": {"hole": 5.0, "electron": 2.3}, "frohlich_binding_meV": {"hole": 243, "electron": 109}, "frohlich_mass_m_e": {"hole": 5.8, "electron": 1.1}, "mean_electronic_permittivity": 5.1, "mean_static_permittivity": 12.8, "mean_polar_phonon_meV": 46, "mean_phonon_meV": 33, "rms_displacement_along_one_axis_pm": {"O": {"0 K": 5.9, "300 K": 9.1}, "K": {"0 K": 5.8, "300 K": 11.2}, "Pd": {"0 K": 3.4, "300 K": 7.0}, "Nd": {"0 K": 3.3, "300 K": 7.6}}}, "ground_state": {"method": "r²SCAN", "program": "our DFT code", "energy_above_hull_meV_per_atom": 0, "band_gap_eV": 0.88, "magnetic_order_without_4f_moments": "none"}, "notes_on_the_results": {"notes": ["The expansion changes the volume by +0.70% at 0 K and +1.56% at 300 K, by which temperature it has changed a by +0.31%, b by +0.62% and c by +0.65%.", "That would move the gap by −17 meV at 0 K and −32 meV at 300 K, with a slope of −0.077 meV/K.", "With that expansion the gap's shifts at 0 and 300 K would be −319 and −383 meV, with a slope of −0.386 meV/K. Those totals are too unsure to be among the values, and the shifts at a fixed lattice aren't those of a real crystal.", "Halving that mesh moves the shifts at 0 and 300 K by 29 and 20 meV, and the slope by 0.05 meV/K.", "In VASP's runs for the vibrations, the gap between the wave vectors of the ground state's edges is 0.85 eV before any shift.", "The remaining notes are on the crystal's structure and ground state.", "In our tests on compounds of Rh, Ir, Pd, Pt or Au with oxygen or a halogen, so narrow a gap in r²SCAN was typically 45 to 65% narrower than HSE06's, which may itself be too wide."]}, "run_times": {"this_property": ["Our DFT code, r²SCAN single point, 5 runs (12 atoms): from 20 s (128 k-points) to 29 s (225 k-points) on 4 vCPUs (Intel Xeon), summing to 2.2 min.", "Our DFT code, r²SCAN DFPT permittivity and Born charges with their ground state (12 atoms, 128 k-points, 400-point k-mesh for the field's response in a reduced basis, 720-point k-mesh for the sum of the electric susceptibility): 4.8 min on 16 vCPUs (AMD EPYC).", "The learned potential PET-OMat, relaxation, and quasi-harmonic phonons in supercells (12-atom unit cell): 3.5 min on 4 vCPUs (AMD EPYC).", "Our DFT code, r²SCAN single point with band energies, 4 runs (12 atoms): from 10 s to 24 s (both of those: 128 k-points, bands at 65 k-points) on 16 vCPUs (Intel Xeon), summing to 73 s."]}}